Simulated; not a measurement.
{"formula": "Li4NpS5", "space_group": "I4/m", "property": "magnetic ground state among collinear orders", "method": {"name": "r²SCAN", "program": "dft", "known_error": "On compounds of Ce, Yb and the actinides in our tests, it told rightly whether a magnet has a net moment or is an antiferromagnet in 29 of 41, and gave moments to 30 of 43 that have no magnetic order."}, "notes": ["The moments are spins alone, and a site's is that within a sphere whose radius is about 0.4 of its atom's shortest bond.", "A label such as S2 counts that element's sites, in the structure's order.", "The values with spin–orbit coupling rest on a further run, with no atom moved and the spins started along c. All the others leave it out. A small change in an actinide's spin doesn't show that the coupling matters little.", "A partly filled 5f shell has several states in r²SCAN, and a calculation can end in one that is up to 0.1 eV per atom above the lowest, with another gap and another ranking of the magnetic orders.", "The moments on neptunium are the spins alone, without the orbital moment, which opposes the spin and is usually as large or larger. The real moments on neptunium, and their order, may be quite different, or they may vanish.", "r²SCAN puts the filled 5f levels of neptunium too high and the empty ones too low, so the real gap may be much wider than r²SCAN's.", "With spin–orbit coupling a gap in r²SCAN is usually too narrow, so it needn't be nearer the real one than the gap without."], "caution": "Some of these results are doubtful; see the notes after them.", "structure": {"cell": {"a": 8.29, "c": 5.277}, "sites": [["Li", "8h", 0.2017, 0.3866, 0], ["Np", "2a", 0, 0, 0], ["S", "2b", 0, 0, 0.5], ["S", "8h", 0.0877, 0.7121, 0]], "relaxed_in": "r²SCAN", "starting_structure": "a calculated one from the Alexandria database"}, "values": {"magnetic_order": "antiferromagnetic", "kind_of_order_is_decided_in_this_method": false, "net_moment_μB_per_formula_unit": 0.0, "site_moments_μB": {"Np": [1.63, -1.63], "S2": [0.11, -0.11]}, "with_spin_orbit": {"sizes_of_spin_moments_μB": {"Np": 1.43}}, "without_it_on_the_same_k_points": {"sizes_of_spin_moments_μB": {"Np": 1.63}}, "list_of_orders": [{"order": "the ground state's order (spins opposed in all of the Np–Np pairs at 5.29 Å and half at 6.42 Å)", "energy_meV_per_magnetic_atom": -470}, {"order": "spins opposed in none of the Np–Np pairs at 5.29 Å and half at 6.42 Å", "energy_meV_per_magnetic_atom": -463}, {"order": "spins opposed in none of the Np–Np pairs at 5.29 Å and all at 6.42 Å", "energy_meV_per_magnetic_atom": -463}, {"order": "parallel spins", "energy_meV_per_magnetic_atom": 0}]}, "ground_state": {"method": "r²SCAN", "program": "dft", "energy_above_hull_meV_per_atom": 70}, "notes_on_the_results": {"notes": ["By their coarse meshes of k-points, the list's energies can be several meV off.", "The magnetic order is undecided, since the states that were compared may fill their orbitals differently. The values are for the one that ends lowest. Spins are opposed in all of the Np–Np pairs at 5.28 Å and in half at 6.43 Å. The spins form alternating (101) layers, 4.5 Å apart. The pairs that S bridges at over 140° are Np–S–Np at 5.28 Å (180°), all opposed.", "This is the lowest state found from seven collinear starts. The list's distances and energies, per Np, are from rougher runs with fewer k-points, on the structure relaxed from parallel spins. With the two compared states relaxed and with the full k-points, this state lies 475 meV per Np below parallel spins. The list leaves out the state without moments, which lies at +286. In the list, the state at 0 is a metal.", "Started afresh as the opposed orders were, parallel spins lie at −460 meV per Np too, with another filling of the orbitals. So the differences from parallel spins in the list aren't couplings of the spins, and the order is in doubt.", "The starting structure's symmetry leaves electrons in a partly filled degenerate level, which this order's lower symmetry splits. Parallel spins weren't found with it split alike, so the difference between the two isn't a coupling of spins alone.", "Spin–orbit coupling, which the search of orders leaves out, splits an f shell's levels by itself, so the real crystal may gain nothing by distorting."]}}